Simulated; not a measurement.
{"formula": "NiIr2S4", "space_group": "Fd-3m", "property": "relaxed structure and formation energy", "method": {"name": "r²SCAN", "program": "dft", "known_error": "On magnetic metals in our tests, it missed measured formation enthalpies by 0.08 eV per atom and volumes by 2% on average. Its competing phases and elements may have used any of our builds. Put on one zero, their energies agreed within 0.13 meV per atom in nine of ten, but about one magnetic run in fifty ended in another state."}, "notes": ["A learned potential took the relaxation's first steps, and DFT finished it. No distortion of lower symmetry was looked for, except any that an order of spins or orbitals brings, so the crystal may be unstable against one.", "The values with spin–orbit coupling rest on a further run, with no atom moved and the spins started along c. All the others leave it out.", "The hull is built from a list of measured and predicted phases of these elements, in the same method. Most of those were relaxed by a learned potential and then loosely by DFT, which in a few left the potential's cell as it was.", "In our tests the cohesive energies of 22 transition metals missed by 0.4 eV per atom on average, and a compound carries its elements' errors in proportion.", "The states at the Fermi level are averaged over about 0.1 eV.", "The formation energy is relative to ferromagnetic fcc Ni, fcc Ir and orthorhombic S₈.", "Our list of phases has no other structure of this formula, so none was compared.", "Without a U, r²SCAN can turn an insulating sulfide or selenide with moments into a metal, as r²SCAN did GaV₄S₈ in our tests, though most such metals had no gap in HSE06 either.", "r²SCAN can give a metal moments that are too large, or that the real one lacks, and can choose the wrong order."], "caution": "Some of these results are doubtful; see the notes after them.", "structure": {"origin_choice": 2, "cell": {"a": 9.769}, "sites": [["Ni", "8a", 0.125, 0.125, 0.125], ["Ir", "16d", 0.5, 0.5, 0.5], ["S", "32e", 0.2576, 0.2576, 0.2576]], "relaxed_in": "r²SCAN", "before_relaxation": {"source": "a calculated one from the Open Quantum Materials Database", "space_group": "Fd-3m", "origin_choice": 2, "cell": {"a": 9.775}, "sites": [["Ni", "8a", 0.125, 0.125, 0.125], ["Ir", "16d", 0.5, 0.5, 0.5], ["S", "32e", 0.2564, 0.2564, 0.2564]]}}, "values": {"formation_energy_eV_per_atom": -0.481, "energy_above_hull_meV_per_atom": 18, "cohesive_energy_eV_per_atom": 4.87, "band_gap_eV": 0.0, "states_at_fermi_level_per_eV_per_atom": 0.44, "unenhanced_sommerfeld_coefficient_mJ_per_K2_per_mol_of_atoms": 1.03, "density_g_per_cm3": 8.14, "volume_Å3_per_atom": 16.65, "magnetic_order": "antiferromagnetic", "kind_of_order_is_decided_in_this_method": true, "net_moment_μB_per_formula_unit": 0.0, "formation_energy_with_spin_orbit_eV_per_atom": -0.484, "band_gap_with_spin_orbit_eV": 0.0, "states_at_fermi_level_with_spin_orbit_per_eV_per_atom": 0.46, "dimensions_of_bonding": 3, "is_polar": false, "nearest_neighbours_Å": {"Ni–S": 2.24, "Ir–S": 2.37}, "neighbours": {"Ni": "4 S at 2.24 Å [NiS₄ tetrahedron]", "Ir": "6 S at 2.37 Å [IrS₆ octahedron, angles 86 to 94°]", "S": "1 Ni at 2.24 Å and 3 Ir at 2.37 Å"}, "shortest_distances_of_other_pairs_Å": {"Ir–Ir": 3.45}, "lowest_mixture_of_other_formulas": [{"formula": "Ir2S3", "space_group": "Pbcn", "share_of_atoms": 0.714, "formation_energy_eV_per_atom": -0.505, "structure_is_from": "the Materials Project"}, {"formula": "NiS", "space_group": "P6_3/mmc", "share_of_atoms": 0.286, "formation_energy_eV_per_atom": -0.486}], "energy_above_that_mixture_meV_per_atom": 18}, "notes_on_the_results": {"notes": ["Through its 4 S, Ni shares corners with 12 Ir. Through its 6 S, Ir shares edges with 6 Ir, and corners with 6 Ni.", "The relaxed crystal is itself among the listed phases, one built by analogy with a form of NiRh₂S₄.", "In its magnetic order, a distortion strains the crystal by up to 0.4% and shifts atoms by up to 0.02 Å, which is averaged out in the structure that is given."]}, "run_times": {"relaxation_and_ground_state": ["The learned potential PET-OMat, first guess at the structure, which DFT may not use (14 atoms): 8 s on 4 vCPUs (AMD EPYC).", "r²SCAN single point, 14 runs (14 atoms): from 8 s (6×6×6 k-mesh, light settings) to 35 s (5×5×5 k-mesh, spin-polarised, light settings) on 4 vCPUs (AMD EPYC), summing to 4.3 min.", "r²SCAN single point, 10 runs (28 atoms, spin-polarised): from 10 s (49 k-points, light settings) to 46 s (256 k-points) on 16 vCPUs (AMD EPYC), summing to 3.8 min.", "r²SCAN relaxation, 11 runs (spin-polarised): from 12 s (14 atoms, 7×7×7 k-mesh, 5 steps) to 90 s (28 atoms, 196 k-points, 4 steps) on 16 vCPUs (AMD EPYC), summing to 6.5 min.", "r²SCAN single point with band energies (28 atoms, 256 k-points, bands at 68 k-points, spin-polarised): 72 s on 16 vCPUs (AMD EPYC).", "r²SCAN single point with density of states (28 atoms, 49 k-points, 392-point k-mesh for the density of states, spin-polarised): 32 s on 16 vCPUs (AMD EPYC).", "r²SCAN+SOC single point with density of states (28 atoms, 49 k-points, 392-point k-mesh for the density of states): 2.7 min on 16 vCPUs (AMD EPYC).", "Together these used 4.2 vCPU-hours."]}}